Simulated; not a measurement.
{"formula": "La6Ge3TeS2", "space_group": "C2/m", "property": "Bader charges", "method": {"name": "r²SCAN+rVV10, with Bader's analysis of the density", "program": "our DFT code", "known_error": "In our tests on over 100 crystals, our DFT code's and VASP's mean charges of an element differed by 0.01 e in the median, and by about 0.3 e at most, in perchlorates, where our DFT code's match a calculation with all the electrons."}, "notes": ["Sites are numbered by element in the order of the structure's list, and are given only where an element's atoms differ by 0.05 e or more.", "A Bader charge is not an oxidation state: in a salt it's usually smaller, and in an alloy it also counts how the atoms share the space.", "Our own script averages the atoms' charges, and gives any maximum of the density on a bond between two like atoms of a non-metal or metalloid to those atoms.", "Electrons between the atoms, as in an electride, count as an atom's unless the density has a maximum there.", "The values leave out spin–orbit coupling."], "caution": "The crystal's structure or ground state is in some doubt; see the notes after the results.", "structure": {"cell": {"a": 19.066, "b": 4.377, "c": 8.774, "beta": 103.06}, "sites": [["La", "4i", 0.1666, 0, 0.0844], ["La", "4i", 0.1735, 0, 0.5858], ["La", "4i", 0.4988, 0, 0.2329], ["Ge", "2a", 0, 0, 0], ["Ge", "4i", 0.3351, 0, 0.6693], ["Te", "2c", 0, 0, 0.5], ["S", "4i", 0.3315, 0, 0.1641]], "relaxed_in": "r²SCAN+rVV10", "starting_structure": "a calculated one from the Alexandria database"}, "values": {"mean_charges_e": {"La": 1.6, "Ge": -1.81, "Te": -1.28, "S": -1.43}, "charges_of_unlike_sites_e": {"La1": 1.63, "La2": 1.59, "La3": 1.56}, "mean_basin_volumes_Å3": {"La": 23.8, "Ge": 36.4, "Te": 40.4, "S": 32.0}}, "ground_state": {"method": "r²SCAN+rVV10", "program": "our DFT code", "energy_above_hull_meV_per_atom": 49, "magnetic_order": "none"}, "notes_on_the_results": {"notes": ["The remaining notes are on the crystal's structure and ground state.", "The ground state's bands, in r²SCAN+rVV10, touch or overlap only slightly, and that functional can close a real gap."]}, "run_times": {"this_property": ["Our DFT code, r²SCAN+rVV10 single point with Bader charges (12 atoms, 288 k-points): 21 s on 16 vCPUs (AMD EPYC)."]}}